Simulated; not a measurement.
{"material": "amorphous Zr₆₁Si₂₉Y₁₀ oxide", "nominal_atomic_percent": {"O": 66.1, "Si": 9.83, "Y": 3.39, "Zr": 20.68}, "how_its_cells_were_made": "The learned potential PET-MAD-S 1.6 cooled 6 melts of about 101 atoms (starting temperature 3800 to 4300 K) at 84 to 95 K/ps, with its pressure corrected to DFT's, to 45% of their starting temperature, and then to 300 K in a few ps. VASP, in r²SCAN+rVV10 without spin, then relaxed each glass's atoms and volume at 0 K. Springs kept the hot anions from pairing. So fast a quench leaves more disorder than a real glass has, and the composition may really crystallise or unmix.", "cell": "Number 6 of 6. One cell's values scatter about the glass's.", "atoms_in_the_cell": {"O": 65, "Si": 10, "Y": 2, "Zr": 21}, "structure": {"method": "A learned potential's quench, last relaxed in r²SCAN+rVV10 by our DFT code.", "cubic_cell_side_angstrom": 10.753, "positions_angstrom": {"O": [[6.98, 9.11, 1.28], [4.13, 6.12, 7.5], [1.61, 9.36, 1.8], [7.46, 2.85, 2.15], [4.34, 9.61, 0.78], [2.8, 2.19, 3.51], [7.5, 1.8, 5.21], [6.02, 7.91, 3.62], [3.23, 9.91, 9.17], [1.68, 4.72, 8.99], [1.77, 3.38, 1.53], [10.46, 5.23, 0.53], [1.34, 7.16, 0.02], [8.23, 6.11, 7.57], [7.51, 6.65, 5.05], [5.7, 9.25, 9.35], [3.63, 10.33, 4.22], [4.96, 1.77, 5.02], [8.66, 8.36, 9.57], [9.97, 5.95, 5.48], [4.04, 7.28, 9.85], [6.16, 5.73, 9.29], [10.43, 3.92, 7.52], [8.07, 6.55, 0.59], [8.56, 8.92, 6.86], [3.73, 8.25, 2.81], [0.93, 4.86, 3.7], [1.77, 0.67, 7.17], [0.68, 7.59, 3.96], [5.92, 3.27, 8.62], [8.82, 0.32, 2.21], [9.9, 0.65, 6.36], [4.71, 3.95, 2.38], [8.36, 10.62, 8.96], [3.22, 6.59, 4.45], [9.85, 2.8, 1.57], [10.73, 9.59, 8.44], [0.06, 10.69, 0.15], [6.15, 0.54, 7.14], [9.64, 8.51, 1.34], [1.21, 2.07, 9.18], [2.99, 6.0, 1.63], [1.51, 5.26, 6.58], [5.04, 4.87, 4.77], [0.87, 2.19, 5.48], [2.71, 8.42, 6.5], [0.98, 10.11, 4.93], [10.56, 6.52, 8.6], [5.58, 8.32, 6.73], [7.89, 4.25, 5.95], [7.94, 1.28, 0.14], [5.41, 6.98, 1.27], [3.62, 3.91, 10.56], [6.3, 10.31, 4.6], [8.22, 2.47, 7.92], [8.21, 4.09, 10.33], [0.66, 0.84, 2.62], [4.82, 1.0, 2.5], [5.12, 1.01, 10.07], [6.99, 5.39, 2.72], [8.53, 8.73, 3.9], [2.45, 0.84, 0.49], [9.57, 3.12, 4.15], [9.5, 6.09, 2.89], [3.52, 3.53, 7.27]], "Si": [[6.25, 0.86, 5.58], [8.45, 5.79, 6.01], [0.7, 0.56, 5.94], [1.26, 0.12, 1.31], [0.55, 5.32, 7.89], [8.54, 1.8, 1.58], [3.94, 1.13, 3.9], [4.6, 10.25, 10.06], [9.13, 9.35, 8.27], [10.7, 6.11, 4.01]], "Y": [[10.32, 9.57, 3.23], [6.6, 3.57, 4.05]], "Zr": [[7.12, 8.57, 5.52], [4.08, 8.19, 7.9], [1.64, 2.88, 7.48], [1.73, 4.99, 0.33], [8.61, 10.04, 0.33], [2.47, 8.54, 4.55], [3.67, 2.58, 1.41], [4.69, 5.99, 2.95], [3.02, 7.9, 0.88], [7.7, 4.4, 8.5], [6.87, 1.33, 8.87], [7.79, 7.37, 2.61], [5.28, 9.57, 2.67], [0.62, 2.87, 3.25], [1.35, 0.13, 9.2], [3.44, 5.25, 5.89], [10.07, 7.09, 10.54], [9.28, 2.58, 6.04], [8.58, 4.6, 1.43], [6.28, 7.42, 10.37], [4.45, 4.6, 8.9]]}}, "density": {"method": "The volume that VASP's r²SCAN+rVV10 gave after the learned potential's quench.", "known_error": "It was 4% from the measured density (root mean square) in 45 oxide glasses and dense films.", "g_per_cm3": 4.56}, "thermal_conductivity": {"method": "Calculated by the harmonic theory of Allen and Feldman, in r²SCAN+rVV10 without spin, by our plane-wave PAW DFT code. That relaxed the cell's atoms again at its volume, to 0.003 eV/Å, and found its force constants by perturbation theory, at 500 eV and Γ. They were interpolated to 4×4×4 wavevectors, with the long-ranged forces of the Born charges. A mode's diffusivity sums its couplings to the others by the heat flux, and we gave that sum's delta function a Gaussian's standard deviation of 1.2 meV, which is four spacings of the lower half of the modes. The modes have Bose–Einstein statistics, and the structure is frozen at every temperature. Anharmonicity, the long free paths of sound waves, any electrons' heat and a film's interfaces are left out.", "known_error": "It usually reads low, and it failed its check on films. For about 55 bulk oxide glasses at room temperature, it gave a median 0.8 of the measured value, and 0.65 to 1.1 for eight in ten. About a quarter of those were measured as diffusivities, which we multiplied by our own heat capacities. For 19 oxide and nitride films the median was 0.8 too, but that range was 0.5 to 1.6, and it predicted the changes between one laboratory's films no better than assuming none. In–Zn and In–Ga–Zn oxides read 0.45 to 0.75, and no oxide of Hf or Zr could be checked. Other temperatures are nearly unchecked, and the cold values can be much lower still, as Si₃N₄'s was at 100 K.", "at_300_k_w_per_m_k": 0.878, "along_x_y_and_z_at_300_k_w_per_m_k": [0.872, 0.899, 0.864], "by_temperature_w_per_m_k": {"100 K": 0.446, "150 K": 0.62, "200 K": 0.738, "250 K": 0.82, "300 K": 0.878, "400 K": 0.952, "500 K": 0.995, "600 K": 1.02}}, "dielectric_response": {"method": "Perturbation theory in r²SCAN+rVV10 by our DFT code, on a shifted 2×2×2 mesh, with the ions' part from the harmonic modes at Γ. One soft mode can dominate that part in a cell.", "known_error": "These weren't themselves checked against measurements. In 356 oxide cells both constants were a median 2% above those of a method in VASP, whose static constant erred by about 25% against measured oxides. That one was 1.6 to 1.8 times too high for five of nine films with much La or Zr, and only 0.4 to 0.6 of the four highest measured constants, those of Nb₂O₅, SrTa₂O₆, LaLuO₃ and a bismuth borate.", "electronic_dielectric_constant": 3.88, "static_dielectric_constant": 16.0, "mean_born_charges_e": {"O": -2.27, "Si": 3.46, "Y": 4.02, "Zr": 4.98}}, "run_times": ["r²SCAN+rVV10 relaxation, perturbation theory with a field and Allen–Feldman sums in our DFT code (98 atoms): 430 s on 16 vCPUs (AMD EPYC)."]}